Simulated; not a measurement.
{"material": "amorphous Hf₄₃Al₃₅Si₂₂ oxide", "family": "amorphous high-κ oxides", "design": {"base": "Hf", "second": "Si", "second_percent": 22, "third": "Al", "third_percent": 35, "fourth": null, "fourth_percent": 0, "nitrogen": 0}, "nominal_atomic_percent": {"Al": 12.39, "Hf": 15.22, "O": 64.6, "Si": 7.79}, "method": "One cell of this glass, which learned potentials quenched from the melt and DFT then relaxed. One cell's values scatter about the glass's. Springs kept the hot anions from pairing. So fast a quench leaves more disorder than a real glass has, and the composition may really crystallise or unmix. VASP then calculated the cells in r²SCAN+rVV10 at one k-point, without spin. A cell counts as relaxed if no force is over 0.15 eV/Å. A learned potential proposes how the ions follow a strain or a field, and directions in which it slides are pinned. That can leave one cell's modulus a fifth too high. The moduli are Voigt's averages, an upper bound. Neighbours are counted within 1.32 times the cation's usual distance to its three nearest anions, and their means are over the cations. The mean bond length averages each kind of bond's median. The formation energy is from the elements' crystals and molecules, whose runs had their own cutoff and k-meshes, with no correction. The electrons' responses are plain r²SCAN's. The spectrum is of independent electrons on a finer mesh, with the empty bands raised by HSE06's shift. Tauc's line is fitted where α is 30,000 to 200,000 per cm, and no gap is given where it ends well below the cells' lowest transitions. The index is at 633 nm, from ε∞ in a finite field, with that spectrum's dispersion.", "check_against_measurements": {"summary": "Against measurements on dense films and bulk glasses of oxides and oxynitrides, this method's mean error, and its root-mean-square error in a change, were: density 1% low and 5% (45 cases); Young's modulus 18% low and 21% (29 cases); index 1% high and 3% (34 cases); dielectric constant κ 3% low and 37% (76 cases); Tauc gap 13% low and 23% (31 cases, and 1 with no value). Over amorphous materials of all sorts, they were 1% high and 2% for 50 bond lengths, and 1% high and 13% for 53 coordination numbers. No formation energy or thermal conductivity was compared.", "properties": {"density": {"bar": "met", "least_change_taken_as_resolved": "12%"}, "Young's modulus": {"bar": "missed, with an error in a change of 21% (23% among films), against a bar of 11% and 64% for predicting no change", "least_change_taken_as_resolved": "26%"}, "refractive index": {"bar": "missed, with an error in a change of 4.1% among films, against a bar of 3.5% and 19% for predicting no change", "least_change_taken_as_resolved": "7%"}, "dielectric constant κ": {"bar": "missed, with an error in a change of 37% (45% among films), against a bar of 15% and 90% for predicting no change", "least_change_taken_as_resolved": "57%"}, "Tauc gap": {"bar": "missed, with an error in a change of 23%, against a bar of 9% and 39% for predicting no change", "least_change_taken_as_resolved": "26%"}, "mean bond length": {"bar": "missed, with an error in a change of 2.7% among films, against a bar of 2% and 22% for predicting no change", "least_change_taken_as_resolved": "4%"}, "mean coordination number": {"bar": "missed, with an error in a change of 13% (15% among films), against a bar of 10% and 69% for predicting no change", "least_change_taken_as_resolved": "17%"}}}, "atoms_in_the_cell": {"Al": 12, "Hf": 15, "O": 64, "Si": 8}, "density_g_per_cm3": 6.095, "youngs_modulus_gpa": 131.256, "mean_coordination": 5.286, "mean_bond_length_angstrom": 1.943, "formation_energy_ev_per_atom": -3.359, "static_dielectric_constant": 11.517, "refractive_index": 1.855, "tauc_gap_ev": 5.79, "bulk_modulus_gpa": 72.273, "shear_modulus_gpa": 54.813, "electronic_dielectric_constant": 3.367, "hse06_gap_between_levels_at_gamma_ev": 5.592, "failures": [], "structure_from_the_learned_potential": {"cubic_cell_side_angstrom": 10.615, "positions_angstrom": {"Al": [[9.325, 0.38, 10.505], [4.582, 3.16, 0.208], [6.559, 4.104, 6.534], [7.671, 5.029, 9.112], [1.714, 1.829, 4.384], [6.792, 1.686, 4.641], [4.184, 3.59, 3.456], [5.858, 5.729, 1.13], [0.613, 6.88, 10.241], [0.732, 7.573, 7.058], [5.655, 9.502, 4.514], [6.937, 10.087, 7.158]], "Hf": [[10.213, 10.507, 5.738], [0.422, 4.439, 7.229], [8.259, 7.11, 6.348], [8.139, 10.294, 2.507], [1.647, 2.233, 1.498], [8.913, 6.751, 2.298], [8.366, 2.089, 7.748], [1.279, 9.554, 2.209], [2.931, 8.132, 4.885], [3.542, 10.192, 7.194], [5.911, 7.544, 8.748], [7.381, 3.631, 2.528], [2.726, 5.968, 2.208], [5.26, 8.801, 1.528], [5.626, 6.502, 4.513]], "O": [[2.264, 3.727, 7.022], [1.569, 0.366, 0.51], [0.12, 4.389, 5.285], [2.612, 10.038, 9.242], [4.939, 10.537, 10.387], [9.097, 1.982, 9.781], [9.8, 6.492, 0.556], [7.204, 6.155, 7.846], [10.361, 10.326, 9.291], [0.936, 5.397, 2.901], [2.999, 3.621, 2.097], [5.231, 9.327, 7.688], [9.237, 6.944, 4.442], [1.018, 8.553, 0.412], [10.035, 8.528, 6.133], [10.125, 2.728, 7.389], [3.795, 1.538, 7.122], [6.759, 8.137, 5.16], [10.417, 8.101, 2.782], [4.843, 8.164, 3.532], [2.169, 6.142, 0.241], [4.858, 3.91, 6.397], [4.537, 6.828, 1.353], [10.019, 6.281, 7.172], [3.408, 1.8, 0.356], [9.91, 0.012, 1.513], [1.177, 7.011, 5.27], [3.2, 2.748, 4.765], [6.382, 0.2, 5.529], [4.052, 6.752, 8.892], [2.366, 7.796, 2.892], [7.824, 1.751, 3.145], [7.467, 2.672, 5.928], [7.062, 5.452, 5.482], [9.128, 4.551, 3.125], [1.138, 1.079, 5.789], [1.98, 0.798, 2.975], [3.384, 9.645, 1.344], [5.992, 2.28, 10.345], [0.716, 8.044, 8.795], [3.737, 4.302, 9.837], [0.966, 9.351, 4.374], [0.316, 3.273, 0.487], [7.574, 0.181, 0.369], [5.762, 2.927, 3.837], [4.217, 6.951, 5.786], [2.144, 8.776, 6.79], [3.964, 9.864, 5.221], [6.174, 8.36, 10.454], [0.623, 2.822, 3.332], [6.06, 10.253, 2.886], [9.075, 10.322, 4.21], [6.592, 5.812, 10.201], [8.223, 3.74, 0.762], [7.706, 8.351, 2.098], [1.546, 5.664, 8.619], [8.633, 0.296, 6.883], [4.115, 5.343, 3.625], [7.594, 8.532, 7.672], [6.936, 5.805, 2.573], [6.844, 0.659, 8.529], [7.107, 3.655, 8.173], [5.474, 4.034, 1.512], [9.398, 4.552, 9.25]], "Si": [[9.492, 3.445, 10.434], [3.268, 0.146, 0.1], [0.032, 4.328, 3.706], [10.61, 7.904, 4.462], [6.313, 0.764, 10.064], [2.992, 5.661, 9.433], [1.041, 9.458, 9.65], [3.547, 2.996, 6.443]]}}, "structure_relaxed_by_dft": {"cubic_cell_side_angstrom": 10.5, "positions_angstrom": {"Al": [[9.326, 0.307, 10.405], [4.586, 3.095, 0.14], [6.539, 4.249, 6.619], [7.517, 4.828, 9.161], [1.834, 1.756, 4.408], [6.84, 1.762, 4.582], [4.173, 3.594, 3.392], [5.713, 5.765, 1.084], [0.624, 6.69, 10.073], [0.705, 7.509, 6.937], [5.61, 9.489, 4.474], [6.781, 9.966, 7.144]], "Hf": [[10.201, 0.025, 5.887], [0.307, 4.284, 7.115], [8.164, 6.999, 6.262], [8.199, 10.089, 2.595], [1.609, 2.204, 1.519], [8.811, 6.592, 2.257], [8.25, 2.049, 7.667], [1.28, 9.476, 2.199], [2.918, 8.098, 4.852], [3.404, 10.276, 7.046], [5.732, 7.387, 8.568], [7.19, 3.458, 2.187], [2.626, 5.889, 2.223], [5.27, 8.745, 1.513], [5.58, 6.474, 4.432]], "O": [[2.2, 3.796, 6.818], [1.567, 0.376, 0.491], [10.32, 4.34, 5.215], [2.658, 9.916, 9.154], [4.95, 10.432, 10.398], [9.041, 1.901, 9.716], [9.662, 6.355, 0.468], [7.091, 5.845, 7.69], [10.316, 10.148, 9.143], [0.75, 5.366, 2.858], [2.881, 3.623, 2.139], [5.075, 9.311, 7.587], [9.153, 6.822, 4.365], [1.028, 8.399, 0.421], [9.87, 8.491, 6.038], [10.098, 2.351, 7.069], [3.867, 1.714, 7.177], [6.743, 8.13, 5.053], [10.111, 8.208, 2.758], [4.754, 8.151, 3.512], [2.176, 5.981, 0.258], [4.84, 4.08, 6.323], [4.411, 6.831, 1.385], [9.914, 6.215, 7.09], [3.4, 1.797, 0.372], [9.909, 0.087, 1.551], [1.16, 6.958, 5.206], [3.28, 2.736, 4.729], [6.34, 0.299, 5.491], [3.852, 6.622, 8.702], [2.25, 7.708, 2.9], [7.78, 1.72, 2.987], [7.429, 2.778, 5.905], [7.035, 5.446, 5.338], [8.935, 4.345, 2.895], [1.529, 0.903, 5.872], [2.056, 0.798, 2.957], [3.35, 9.537, 1.374], [6.124, 2.183, 0.221], [0.805, 7.874, 8.679], [3.706, 4.122, 9.571], [0.955, 9.314, 4.343], [0.296, 3.318, 0.512], [7.618, 0.016, 0.42], [5.769, 2.934, 3.697], [4.243, 6.956, 5.785], [2.067, 8.766, 6.711], [3.922, 9.87, 5.135], [6.019, 8.228, 10.256], [0.632, 2.736, 3.405], [6.103, 10.175, 2.863], [9.096, 0.009, 4.314], [6.311, 5.76, 9.983], [8.078, 4.005, 0.371], [7.543, 8.19, 2.064], [1.367, 5.413, 8.653], [8.486, 0.202, 6.939], [4.037, 5.333, 3.621], [7.394, 8.341, 7.611], [6.852, 5.693, 2.459], [6.733, 0.696, 8.539], [6.871, 3.462, 8.25], [5.254, 4.089, 1.451], [9.326, 4.273, 8.807]], "Si": [[9.442, 3.412, 10.2], [3.266, 0.142, 0.133], [10.399, 4.216, 3.638], [10.462, 7.885, 4.418], [6.358, 0.703, 10.11], [2.897, 5.478, 9.297], [1.11, 9.278, 9.534], [3.576, 3.103, 6.387]]}}, "run_times": ["melt and quench on the learned potential PET-MAD-S 1.6 (with VASP's single points, to correct its pressure), 6 runs (96 to 99 atoms): 6,956 to 7,451 s each on 4 vCPUs (AMD EPYC).", "r²SCAN+rVV10 relaxation in VASP, 6 runs (96 to 99 atoms): 403 to 1,007 s each on 16 vCPUs (AMD EPYC).", "r²SCAN response to a field in VASP, 4 runs (96 to 99 atoms): 1,244 to 1,739 s each on 16 vCPUs (AMD EPYC).", "r²SCAN+rVV10 force constants in VASP, 4 runs (96 to 99 atoms): 448 to 1,195 s each on 16 vCPUs (AMD EPYC).", "r²SCAN+rVV10 elastic constants in VASP, 6 runs (96 to 99 atoms): 607 to 1,460 s each on 16 vCPUs (AMD EPYC, Intel Xeon).", "HSE06 levels in VASP, 4 runs (96 to 99 atoms): 187 to 217 s each on 16 vCPUs (AMD EPYC).", "r²SCAN optical spectrum in VASP, 4 runs (96 to 99 atoms): 655 to 872 s each on 16 vCPUs (AMD EPYC)."]}